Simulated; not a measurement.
{"material": "amorphous Si₆₂Mg₃₈ oxide", "family": "silicate glasses and oxynitrides", "design": {"base": "Si", "second": "Mg", "second_percent": 38, "third": null, "third_percent": 0, "fourth": null, "fourth_percent": 0, "nitrogen": 0}, "nominal_atomic_percent": {"Mg": 14.5, "O": 61.83, "Si": 23.66}, "method": "The learned potential PET-MAD-S 1.6 cooled 6 melts of about 101 atoms (starting temperature 3600 to 4200 K) at 79 to 92 K/ps, with its pressure corrected to DFT's, to 45% of their starting temperature, and then to 300 K in a few ps. r²SCAN+rVV10 then relaxed each glass's atoms and volume at 0 K. Springs kept the hot anions from pairing. So fast a quench leaves more disorder than a real glass has, and the composition may really crystallise or unmix. VASP then calculated the cells in r²SCAN+rVV10 at one k-point, without spin. A cell counts as relaxed if no force is over 0.15 eV/Å. A learned potential proposes how the ions follow a strain or a field, and directions in which it slides are pinned. That can leave one cell's modulus a fifth too high. The moduli are Voigt's averages, an upper bound. Neighbours are counted within 1.32 times the cation's usual distance to its three nearest anions, and their means are over the cations. The mean bond length averages each kind of bond's median. The formation energy is from the elements' crystals and molecules, whose runs had their own cutoff and k-meshes, with no correction. The electrons' responses are plain r²SCAN's. The spectrum is of independent electrons on a finer mesh, with the empty bands raised by HSE06's shift. Tauc's line is fitted where α is 30,000 to 200,000 per cm, and no gap is given where it ends well below the cells' lowest transitions. The index is at 633 nm, from ε∞ in a finite field, with that spectrum's dispersion.", "check_against_measurements": {"summary": "Against measurements on dense films and bulk glasses of oxides and oxynitrides, this method's mean error, and its root-mean-square error in a change, were: density 1% low and 5% (45 cases); Young's modulus 18% low and 21% (29 cases); index 1% high and 3% (34 cases); dielectric constant κ 3% low and 37% (76 cases); Tauc gap 13% low and 23% (31 cases, and 1 with no value). Over amorphous materials of all sorts, they were 1% high and 2% for 50 bond lengths, and 1% high and 13% for 53 coordination numbers. No formation energy or thermal conductivity was compared.", "properties": {"density": {"bar": "met", "least_change_taken_as_resolved": "12%"}, "Young's modulus": {"bar": "missed, with an error in a change of 21% (23% among films), against a bar of 11% and 64% for predicting no change", "least_change_taken_as_resolved": "26%"}, "refractive index": {"bar": "missed, with an error in a change of 4.1% among films, against a bar of 3.5% and 19% for predicting no change", "least_change_taken_as_resolved": "7%"}, "dielectric constant κ": {"bar": "missed, with an error in a change of 37% (45% among films), against a bar of 15% and 90% for predicting no change", "least_change_taken_as_resolved": "45%"}, "Tauc gap": {"bar": "missed, with an error in a change of 23%, against a bar of 9% and 39% for predicting no change", "least_change_taken_as_resolved": "26%"}, "mean bond length": {"bar": "missed, with an error in a change of 2.7% among films, against a bar of 2% and 22% for predicting no change", "least_change_taken_as_resolved": "4%"}, "mean coordination number": {"bar": "missed, with an error in a change of 13% (15% among films), against a bar of 10% and 69% for predicting no change", "least_change_taken_as_resolved": "17%"}}}, "density_g_per_cm3": {"mean": 2.573, "standard_error": 0.036, "cells": 6}, "youngs_modulus_gpa": {"mean": 84.37, "standard_error": 2.287, "cells": 6}, "refractive_index": {"mean": 1.54, "standard_error": 0.009, "cells": 4}, "static_dielectric_constant": {"mean": 5.736, "standard_error": 0.299, "cells": 4}, "tauc_gap_ev": {"mean": 6.208, "standard_error": 0.061, "cells": 4}, "mean_coordination": {"mean": 4.241, "standard_error": 0.036, "cells": 6}, "mean_bond_length_angstrom": {"mean": 1.786, "standard_error": 0.005, "cells": 6}, "formation_energy_ev_per_atom": {"mean": -2.973, "standard_error": 0.004, "cells": 6}, "reuss_lower_bound_on_youngs_modulus_gpa": 74.885, "neighbours": {"Mg": {"O": {"number": 4.614, "median_distance_angstrom": 2.013}}, "O": {"Mg": {"number": 1.08, "median_distance_angstrom": 2.013}, "Si": {"number": 1.537, "median_distance_angstrom": 1.626}}, "Si": {"O": {"number": 4.014, "median_distance_angstrom": 1.626}}}, "spectrum": {"note": "Near and below the gap it includes the defect states that so fast a quench leaves.", "photon_energy_ev": [5.2, 5.7, 6.2, 6.7, 7.2, 7.7, 8.2, 8.7, 9.2], "epsilon_2": [0.0, 0.005, 0.018, 0.058, 0.154, 0.294, 0.455, 0.652, 0.827]}, "notes_on_the_results": {"remarks": ["HSE06's highest filled and lowest empty levels at Γ, which may be a defect's, lie 5.90, 5.16, 5.85, 5.72 eV apart in the cells. It puts the six levels on each side of the gap 1.14 eV further apart, on average, than r²SCAN does.", "Tauc's line is fitted to the cells' mean r²SCAN spectrum of independent electrons, raised by that much, where α is 30,000 to 200,000 cm⁻¹. α first reaches 10,000 cm⁻¹ at 6.65 eV and 100,000 cm⁻¹ at 8.20 eV.", "The cells' own indices are 1.524, 1.523, 1.559, 1.553, and those cells' mean density is 2.542 g/cm³."]}, "run_times": ["melt and quench on the learned potential PET-MAD-S 1.6 (with VASP's single points, to correct its pressure), 6 runs (100 to 102 atoms): 2,893 to 5,932 s each on 4 vCPUs (AMD EPYC, Intel Xeon).", "r²SCAN+rVV10 relaxation in VASP, 6 runs (100 to 102 atoms): 327 to 558 s each on 16 vCPUs (AMD EPYC).", "r²SCAN response to a field in VASP, 4 runs (100 to 102 atoms): 674 to 1,552 s each on 16 vCPUs (AMD EPYC, Intel Xeon).", "r²SCAN response to a field in VASP (again, by damped steps, as the Born charges had missed their sum rule), 2 runs (100 to 102 atoms): 2,583 to 2,955 s each on 16 vCPUs (AMD EPYC).", "r²SCAN+rVV10 force constants in VASP, 4 runs (100 to 102 atoms): 456 to 730 s each on 16 vCPUs (AMD EPYC, Intel Xeon).", "r²SCAN+rVV10 elastic constants in VASP, 6 runs (100 to 102 atoms): 575 to 1,168 s each on 16 vCPUs (AMD EPYC, Intel Xeon).", "HSE06 levels in VASP, 4 runs (100 to 102 atoms): 77 to 214 s each on 16 vCPUs (AMD EPYC, Intel Xeon).", "r²SCAN optical spectrum in VASP, 4 runs (100 to 102 atoms): 287 to 624 s each on 16 vCPUs (AMD EPYC, Intel Xeon)."]}